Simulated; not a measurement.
{"formula": "Ru2TiSn", "space_group": "Fm-3m", "property": "Mössbauer parameters", "of": {"nucleus": "119Sn"}, "method": {"name": "r²SCAN", "program": "dft", "known_error": "In our tests its isomer shifts missed 27 measured ones by 0.12 mm/s on average, and its splittings were typically a quarter off, and too large for tin(II)."}, "notes": ["The parameters are for atoms at rest.", "The isomer shift is against CaSnO₃ or SnO₂, from the density at the nucleus by a straight line that is fitted to measured shifts. How well it ranks similar crystals hasn't been tested.", "The values leave out spin–orbit coupling.", "The remaining notes are on the crystal's structure and ground state.", "The ground state's two gaps alone don't show whether spin–orbit coupling has inverted the bands.", "In an intermetallic compound, boride, carbide or silicide of a transition metal, the gap in r²SCAN can be too wide as well as too narrow."], "values": {"sites": {"Sn": {"isomer_shift_mm_per_s": 1.21, "quadrupole_splitting_mm_per_s": 0}}}, "structure": {"cell": {"a": 6.252}, "sites": [["Ru", "8c", 0.25, 0.25, 0.25], ["Ti", "4a", 0, 0, 0], ["Sn", "4b", 0.5, 0.5, 0.5]], "relaxed_in": "r²SCAN", "starting_structure": "a calculated one from the Materials Cloud three-dimensional crystals database, as copied in the data set Massive Atomic Diversity"}, "ground_state": {"method": "r²SCAN", "program": "dft", "energy_above_hull_meV_per_atom": 0, "magnetic_order": "none"}, "notes_on_the_results": {"notes": ["By Löwdin's projections, Sn's valence shell holds 1.25 s and 2.91 p electrons. These counts move charge from anions to cations, so they compare only between sites with like neighbours, and to about 0.03 electron. In a few test crystals an s electron was worth about +3.6 mm/s of shift, and a p electron −0.4."]}, "run_times": {"this_property": ["r²SCAN single point with electric field gradients (4 atoms, 9×9×9 k-mesh): 2 s on 4 vCPUs (AMD EPYC).", "r²SCAN single point (4 atoms, 9×9×9 k-mesh): 3 s on 4 vCPUs (AMD EPYC).", "Together these used 20 vCPU-seconds."]}}